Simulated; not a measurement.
{"formula": "ScNiRh", "space_group": "Imma", "property": "optical response and colour of a metal", "method": {"name": "r²SCAN", "program": "dft", "known_error": "In our tests on 21 metals, its reflectance near 633 nm missed the measured one by 4 percentage points in the median, but by 19 to 28 in copper, TiN and AuAl₂, and in an earlier test by 38 in VN."}, "notes": ["The spectrum is that of independent particles, without local fields or spin–orbit coupling. The free electrons' damping isn't calculated, but taken as 0.1 eV. The transitions between bands are smeared by 0.1 eV, and their lifetimes, which would smooth peaks and dips, are left out.", "A reflectance is a flat surface's at normal incidence, and the colour is that of its mirror reflection in daylight. They and ε are means over polarisations. The film is free-standing and has that mean ε, and the sunlight is AM1.5G. The sphere is far smaller than the wavelength, and a value for a range is a mean over photon energy.", "The lowest plasmon is taken as the first energy at which ε₁ rises through zero with an ε₂ under 2, or under 5 if that zero is sharp. The strongest peak of energy loss can lie far higher. Over 8 eV ε₁ often grazes zero, so the plasmon can be many eV wide, and another zero could have counted. Its energy hasn't been tested against measurement."], "values": {"unscreened_plasma_energy_of_free_electrons_eV": 4.05, "least_unscreened_plasma_energy_over_polarisations_eV": 3.81, "polarisation_of_plasmon_and_onset": "none, as they are those of the mean ε", "lowest_plasmon_eV": 9.73, "interband_onset_eV": null, "reflectance_percent": {"450 nm": 63, "550 nm": 66, "633 nm": 64, "650 nm": 64}, "permittivity_at_633_nm": {"ε1": -6.3, "ε2": 29}, "interband_ε2": {"0.5 eV": 80, "0.75 eV": 64, "1 eV": 47, "1.25 eV": 41, "1.5 eV": 36, "2 eV": 29, "3 eV": 12, "5 eV": 8.3}, "plasmonic_quality_−ε1/ε2_at_633_nm": 0.21, "colour_CIELAB": {"L*": 84, "a*": -1, "b*": 2, "C*": 2}, "sunlight_absorbed_by_an_opaque_piece_percent": 34, "daylight_through_a_10_nm_film_percent": 16, "width_of_hyperbolic_range_eV": 0.0, "absorption_of_a_small_sphere_in_water_um2_per_um3": {"400 to 700 nm": 13, "700 to 1350 nm": 3.8}, "mean_interband_ε2_from_800_to_2500_nm": 52}, "structure": {"cell": {"a": 4.804, "b": 5.233, "c": 7.05}, "sites": [["Sc", "4e", 0, 0.25, 0.6195], ["Ni", "4c", 0.25, 0.25, 0.25], ["Rh", "4a", 0, 0, 0]], "relaxed_in": "r²SCAN", "starting_structure": "a calculated one, made by putting other elements into a structure from the Materials Project or the Crystallography Open Database and relaxing it with the learned potential PET-OMat"}, "ground_state": {"method": "r²SCAN", "program": "dft", "energy_above_hull_meV_per_atom": 72, "magnetic_order": "none"}, "notes_on_the_results": {"notes": ["The free electrons' plasma energy is 4.05 eV (4.2 along a, 4.2 along b and 3.8 along c). With the transitions between bands, the lowest plasmon lies at 9.73 eV, where the mean ε₁ rises through zero and ε₂, with the free electrons' part, is 1.2.", "The mean ε₂ of the transitions between bands is already over 1 at 0.3 eV, the lowest energy that is looked at, so no onset is given. A clear window, in which it stays under 1 just above the plasmon, is looked for only where the plasmon lies under 5 eV.", "At 633 nm, depending on the polarisation, it reflects 64% along a, 62% along b and 65% along c, a contrast of 3 points.", "The absorption of a small sphere of it in water has no strong, clear peak between 0.5 and 5 eV, but rises to 65 μm² per μm³ by 5 eV. The sphere's plasmon needs ε₁ near −3.5 and a small ε₂."]}, "run_times": {"this_property": ["r²SCAN single point with independent-particle optics (6 atoms, 9×9×9 k-mesh, 105 bands, k·p interpolation between the k-points): 85 s on 4 vCPUs (AMD EPYC)."]}}